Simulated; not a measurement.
{"formula": "C12H17KO", "space_group": "P2_1", "property": "band gap", "method": {"name": "HSE06, without phonons or spin–orbit coupling, but for the values that name the coupling", "program": "dft", "known_error": "In our tests on 150 semiconductors to which it gave 1 to 4 eV, HSE06 missed the measured gap by 0.3 eV on average, and was up to about 1 eV too narrow in ionic ones."}, "notes": ["HSE06's band edges were sought on its k-mesh, at points where the ground state's bands lie at or near their edges, and where its own levels pointed to a narrower gap. So a place that symmetry doesn't fix is usually taken from those bands, and is only rough.", "Coordinates of k are in the reciprocal axes of the conventional cell."], "values": {"band_gap_eV": 3.88, "gap_type": "indirect, but nearly direct", "valence_top_at": "zone-boundary point k = (0.5, 0, −0.5)", "conduction_bottom_at": "zone-boundary point k = (0, 0, 0.5)", "least_direct_gap_eV": 3.89, "least_direct_gap_at": "near k = (0.37, 0, 0.38)", "band_gap_with_spin_orbit_eV": 3.88}, "structure": {"cell": {"a": 9.259, "b": 6.406, "c": 9.865, "beta": 99.4}, "sites": [["K", "2a", 0.1676, 0.0271, 0.4856], ["H", "2a", 0.0272, 0.216, 0.7591], ["H", "2a", 0.0466, 0.0365, 0.8983], ["H", "2a", 0.037, 0.3549, 0.3215], ["H", "2a", 0.1066, 0.7046, 0.1316], ["H", "2a", 0.1182, 0.2217, 0.1096], ["H", "2a", 0.1551, 0.56, 0.7846], ["H", "2a", 0.2592, 0.1765, 0.2514], ["H", "2a", 0.2739, 0.3845, 0.1392], ["H", "2a", 0.2944, 0.8919, 0.8601], ["H", "2a", 0.3104, 0.6996, 0.9902], ["H", "2a", 0.298, 0.2378, 0.7521], ["H", "2a", 0.3127, 0.3072, 0.927], ["H", "2a", 0.357, 0.6836, 0.2618], ["H", "2a", 0.4565, 0.7431, 0.9001], ["H", "2a", 0.4585, 0.3625, 0.8365], ["H", "2a", 0.4838, 0.8111, 0.6896], ["H", "2a", 0.525, 0.8527, 0.4505], ["C", "2a", 0.032, 0.6108, 0.1822], ["C", "2a", 0.1171, 0.4455, 0.2754], ["C", "2a", 0.1961, 0.2977, 0.1897], ["C", "2a", 0.1968, 0.5128, 0.5315], ["C", "2a", 0.2204, 0.5441, 0.3929], ["C", "2a", 0.2734, 0.5709, 0.785], ["C", "2a", 0.2946, 0.6152, 0.6392], ["C", "2a", 0.3371, 0.7363, 0.8889], ["C", "2a", 0.3387, 0.664, 0.3673], ["C", "2a", 0.3393, 0.3564, 0.8279], ["C", "2a", 0.4099, 0.7348, 0.6079], ["C", "2a", 0.4343, 0.7593, 0.4727], ["O", "2a", 0.0925, 0.394, 0.5602]], "relaxed_in": "r²SCAN+rVV10", "starting_structure": "a measured one from the Crystallography Open Database"}, "ground_state": {"method": "r²SCAN+rVV10", "program": "dft", "energy_above_hull_meV_per_atom": 79, "band_gap_eV": 3.15, "magnetic_order": "none"}, "notes_on_the_results": {"notes": ["Spin–orbit coupling doesn't change the gap in r²SCAN on this structure, and so is taken not to change HSE06's.", "The remaining notes are on the crystal's structure and ground state.", "Its volume ends 7% smaller than in the measured structure from which it began. The calculation leaves out thermal and zero-point expansion."]}, "run_times": {"this_property": ["HSE06 single point with band energies (62 atoms, 12 k-points, bands at 7 k-points): 78 s on 16 vCPUs (AMD EPYC).", "r²SCAN single point, 2 runs (62 atoms): 14 s (18 k-points) and 22 s (72 k-points) on 16 vCPUs (AMD EPYC).", "r²SCAN single point with band energies, 3 runs (62 atoms, 18 k-points): from 13 s (bands at 10 k-points) to 27 s (bands at 62 k-points) on 16 vCPUs (AMD EPYC), summing to 58 s.", "r²SCAN+SOC single point with band energies (62 atoms, 18 k-points, with a search for the band edges over many further k-points): 2.5 min on 16 vCPUs (AMD EPYC).", "Together these used 85 vCPU-minutes.", "Of these, the runs added for a study of the band edges with spin–orbit coupling (methods run: r²SCAN, r²SCAN+SOC) used 64 vCPU-minutes.", "A calculation may also rest on runs that weren't added for it."]}}